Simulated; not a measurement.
{"formula": "CaMg2TeO6", "space_group": "R3", "property": "Bader charges", "method": {"name": "r²SCAN, with Bader's analysis of the density", "program": "our DFT code", "known_error": "In our tests on over 100 crystals, our DFT code's and VASP's mean charges of an element differed by 0.01 e in the median, and by about 0.3 e at most, in perchlorates, where our DFT code's match a calculation with all the electrons."}, "notes": ["A Bader charge is not an oxidation state: in a salt it's usually smaller, and in an alloy it also counts how the atoms share the space.", "Our own script averages the atoms' charges, and gives any maximum of the density on a bond between two like atoms of a non-metal or metalloid to those atoms.", "The values leave out spin–orbit coupling.", "The remaining notes are on the crystal's structure and ground state.", "The gap in r²SCAN is typically 20 to 30% too narrow, by our tests."], "structure": {"cell": {"a": 5.295, "c": 14.387}, "sites": [["Ca", "3a", 0, 0, 0], ["Mg", "3a", 0, 0, 0.2115], ["Mg", "3a", 0, 0, 0.7214], ["Te", "3a", 0, 0, 0.5185], ["O", "9b", 0.0248, 0.3436, 0.1175], ["O", "9b", 0.0714, 0.7004, 0.272]], "relaxed_in": "r²SCAN", "starting_structure": "a calculated one from the Alexandria database"}, "values": {"mean_charges_e": {"Ca": 1.6, "Mg": 1.76, "Te": 3.41, "O": -1.42}, "mean_basin_volumes_Å3": {"Ca": 11.4, "Mg": 4.8, "Te": 8.7, "O": 14.5}}, "ground_state": {"method": "r²SCAN", "program": "our DFT code", "energy_above_hull_meV_per_atom": 49, "magnetic_order": "none"}, "run_times": {"this_property": ["Our DFT code, r²SCAN single point with Bader charges (10 atoms, 7×7×7 k-mesh): 15 s on 4 vCPUs (AMD EPYC)."]}}